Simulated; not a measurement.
{"formula": "Hf3CuN", "space_group": "Cmcm", "property": "plasma frequency and Fermi velocity", "method": {"name": "r²SCAN", "program": "The DFT code and BoltzTraP2 26.3.1", "known_error": "In our tests on 28 metals, its plasma frequencies missed the measured ones by 13% in the median and were mostly too high, most of all in the magnets Fe and FeSn, at 1.7 and 2.6 times the measured."}, "notes": ["BoltzTraP2 interpolated the bands from 238 irreducible k-points. The sums over the Fermi surface are at 300 K, without spin–orbit coupling. The plasma frequency is Drude's, unscreened. All electrons are taken to have one mean free path λ, which isn't calculated. Correlations that make electrons heavier are left out."], "structure": {"cell": {"a": 3.289, "b": 11.037, "c": 8.716}, "sites": [["Hf", "4c", 0, 0.0566, 0.25], ["Hf", "8f", 0, 0.3695, 0.0542], ["Cu", "4c", 0, 0.7502, 0.25], ["N", "4a", 0, 0, 0]], "relaxed_in": "r²SCAN", "starting_structure": "a calculated one from the Alexandria database"}, "values": {"plasma_frequency_eV": 3.41, "rms_fermi_velocity_1e5_m_per_s": 3.4, "resistivity_times_mean_free_path_1e-16_ohm_m2": 16.4, "lowest_plasma_frequency_eV": 2.75, "highest_plasma_frequency_eV": 4.42, "resistivity_times_mean_free_path_along_best_axis_1e-16_ohm_m2": 10.9, "resistivity_times_mean_free_path_along_worst_axis_1e-16_ohm_m2": 22.6}, "ground_state": {"method": "r²SCAN", "program": "dft", "energy_above_hull_meV_per_atom": 0, "magnetic_order": "none"}, "notes_on_the_results": {"notes": ["The plasma frequency is 4.42 eV along a, 2.80 along b and 2.75 along c, with a root mean square of 3.41. On their own k-mesh, these sums have 0.61 states per eV and atom at the Fermi level.", "The resistivity times λ is 10.9 × 10⁻¹⁶ Ω m² along a, 21.0 along c and 22.6 along b, with a harmonic mean of 16.4."]}, "run_times": {"this_property": ["r²SCAN single point with band energies, 3 runs (10 atoms, 288 k-points): from 11 s (bands at 96 k-points) to 25 s (bands at 320 k-points) on 16 vCPUs (AMD EPYC), summing to 52 s.", "BoltzTraP2, band interpolation and Boltzmann transport, 2 runs (10 atoms, 7 bands): 3 s (96 irreducible k-points) and 4 s (238 irreducible k-points) on 4 vCPUs (AMD EPYC).", "Together these used 14 vCPU-minutes."]}}